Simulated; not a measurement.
{"formula": "SrAl4S7", "space_group": "Pmn2_1", "property": "Pockels effect", "method": {"name": "r²SCAN perturbation theory for χ⁽²⁾, the Raman tensors, the Born charges and the vibrations at Γ, in a clamped cell at 0 K and at low optical frequency", "program": "The DFT code, with our own scripts for combining those by Veithen, Gonze and Ghosez's formula", "known_error": "In our tests on ten bulk crystals with gaps over 1.5 eV in r²SCAN, a main entry was typically 16% from the measured one and 0.6 to 1.3 times it, but three or four times off against films of AlN and GaN, and other entries were rougher."}, "notes": ["r is in Voigt's notation, with x, y and z along a, b and c. Symmetry gives the entries that aren't listed, and all change sign in the inverted crystal.", "Each largest value is over all polarisations of the light and directions of the field. The field's sense, which isn't given, is the one that makes r positive, and its parts' signs follow that.", "A field E changes the refractive index n by −n³rE/2.", "The remaining notes are on the crystal's structure and ground state.", "The gap in r²SCAN is typically 20 to 30% too narrow, by our tests."], "values": {"largest_r_pm_per_V": 3.74, "largest_n3r_pm_per_V": 33.6, "largest_n3r_over_the_permittivity_along_the_field_pm_per_V": 3.02, "of_the_largest_r": {"light_polarised": "along c", "field": "along c", "electrons_part_pm_per_V": 1.09, "ions_part_pm_per_V": 2.64, "clamped_permittivity_along_the_field": 11.1, "vibrations_that_give_most": [{"frequency_cm-1": 49, "part_pm_per_V": 1.98, "kinetic_energy": "78% on Sr and 14% on S"}, {"frequency_cm-1": 142, "part_pm_per_V": 0.67, "kinetic_energy": "75% on S and 22% on Al"}]}, "r_pm_per_V": {"r33": 3.74, "r23": 1.92, "r13": 0.99, "r51": 0.37, "r42": -0.34}, "electrons_parts_pm_per_V": {"r33": 1.09, "r23": -0.38, "r13": -0.39, "r51": -0.39, "r42": -0.38}, "ions_parts_pm_per_V": {"r33": 2.64, "r23": 2.3, "r13": 1.38, "r51": 0.76, "r42": 0.04}, "refractive_indices_for_light_polarised": {"along a": 2.099, "along b": 2.084, "along c": 2.08}}, "structure": {"cell": {"a": 14.989, "b": 6.253, "c": 5.93}, "sites": [["Sr", "2a", 0, 0.1087, 0], ["Al", "4b", 0.1196, 0.662, 0.3215], ["Al", "4b", 0.248, 0.1774, 0.3348], ["S", "2a", 0, 0.8427, 0.4415], ["S", "4b", 0.1164, 0.3177, 0.4188], ["S", "4b", 0.1196, 0.7047, 0.9458], ["S", "4b", 0.248, 0.826, 0.4465]], "relaxed_in": "r²SCAN", "starting_structure": "a calculated one from the Alexandria database"}, "ground_state": {"method": "r²SCAN", "program": "dft", "energy_above_hull_meV_per_atom": 42, "magnetic_order": "none"}, "notes_on_the_results": {"notes": ["The electrons' response keeps r²SCAN's own gap, which is about 3.9 eV on its k-mesh, though a mesh can miss the band edges. The cell is clamped, as above its acoustic resonances, so the part that a piezoelectric strain adds is left out.", "The product n³r is largest for about the same light and field as r.", "The ratio of n³r to the clamped permittivity along the field is largest for about the same light and field as r."]}, "run_times": {"this_property": ["r²SCAN DFPT Raman tensors and χ⁽²⁾ with their ground state (24 atoms, 18 k-points, 32-point k-mesh for the density and further k-points of its own for the field's response): 5.9 min on 16 vCPUs (Intel Xeon).", "r²SCAN DFPT Γ-point phonons, permittivity and Born charges with their ground state (24 atoms, 18 k-points, further k-points of its own for the field's response): 56 s on 16 vCPUs (AMD EPYC).", "Together these used 1.8 vCPU-hours."]}}